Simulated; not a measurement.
{"formula": "HgCd2", "space_group": "I4/mmm", "property": "relaxed structure and formation energy", "method": {"name": "r²SCAN", "program": "our DFT code", "known_error": "On alloys and other crystals with few anions or none in our tests, it missed measured formation enthalpies by 0.05 eV per atom and volumes by 1.5% on average. Its competing phases and elements may have used one too. Put on one zero, their energies agreed within 0.13 meV per atom in nine of ten, but about one magnetic run in fifty ended in another state."}, "notes": ["A learned potential took the relaxation's first steps, and DFT finished it. No distortion of lower symmetry was looked for, except any that an order of spins or orbitals brings, so the crystal may be unstable against one.", "The values with spin–orbit coupling rest on a further run, with no atom moved. All the others leave it out. In our tests on six compounds, our DFT code and VASP differed by 0.01 eV per atom on average in the coupling's effect on the formation energy.", "The hull is built from a list of measured and predicted phases of these elements, in the same method. Most of those were relaxed by a learned potential and then loosely by DFT, which in a few left the potential's cell as it was.", "The states at the Fermi level are averaged over about 0.1 eV.", "Our list of phases has no other structure of this formula, so none was compared."], "structure": {"cell": {"a": 3.984, "c": 8.624}, "sites": [["Hg", "2a", 0, 0, 0], ["Cd", "4e", 0, 0, 0.3338]], "relaxed_in": "r²SCAN", "before_relaxation": {"source": "a calculated one from the Materials Project", "space_group": "I4/mmm", "cell": {"a": 4.018, "c": 8.582}, "sites": [["Hg", "2a", 0, 0, 0], ["Cd", "4e", 0, 0, 0.3342]]}}, "values": {"formation_energy_eV_per_atom": -0.003, "energy_above_hull_meV_per_atom": 0, "cohesive_energy_eV_per_atom": 0.87, "band_gap_eV": 0.0, "states_at_fermi_level_per_eV_per_atom": 0.28, "unenhanced_sommerfeld_coefficient_mJ_per_K2_per_mol_of_atoms": 0.67, "density_g_per_cm3": 10.32, "volume_Å3_per_atom": 22.82, "magnetic_order": "none", "formation_energy_with_spin_orbit_eV_per_atom": -0.023, "band_gap_with_spin_orbit_eV": 0.0, "states_at_fermi_level_with_spin_orbit_per_eV_per_atom": 0.28, "dimensions_of_bonding": 3, "is_polar": false, "nearest_neighbours_Å": {"Cd–Cd": 2.87, "Hg–Cd": 2.88}, "neighbours": {"Hg": "10 Cd (2 at 2.88 and 8 at 3.16 Å)", "Cd": "5 Cd (1 at 2.87 and 4 at 3.17 Å) and 5 Hg (1 at 2.88 and 4 at 3.16 Å)"}, "shortest_distances_of_other_pairs_Å": {"Hg–Hg": 3.98}, "lowest_mixture_of_other_formulas": [{"formula": "Hg2Cd5", "space_group": "C2/m", "share_of_atoms": 0.933, "formation_energy_eV_per_atom": -0.001, "structure_is_from": "Alexandria"}, {"formula": "Hg", "share_of_atoms": 0.067}], "energy_above_that_mixture_meV_per_atom": -2}, "notes_on_the_results": {"notes": ["The formation energy is relative to solid Hg and hcp Cd.", "The relaxed crystal is itself among the listed phases, one from the Materials Project, and the Materials Project or the COD lists a sample in its space group.", "No lower state came from starting with parallel spins."]}, "run_times": {"relaxation_and_ground_state": ["Our DFT code, r²SCAN single point, 4 runs (3 atoms): from 5 s (512 k-points, light settings) to 7 s (512 k-points, spin-polarised, light settings) on 4 vCPUs (AMD EPYC), summing to 23 s.", "Our DFT code, r²SCAN relaxation (3 atoms, 600 k-points, 8 steps): 9 s on 4 vCPUs (AMD EPYC).", "Our DFT code, r²SCAN relaxation (3 atoms, 3,200 k-points, 7 steps): 12 s on 16 vCPUs (AMD EPYC).", "Our DFT code, r²SCAN single point with band energies (3 atoms, 600 k-points, bands at 278 k-points): 7 s on 4 vCPUs (AMD EPYC).", "Our DFT code, r²SCAN single point with density of states (3 atoms, 2,025 k-points): 11 s on 4 vCPUs (AMD EPYC).", "Our DFT code, r²SCAN+SOC single point with density of states (3 atoms, 2,025 k-points): 12 s on 16 vCPUs (AMD EPYC).", "Together these used 9.7 vCPU-minutes."]}}